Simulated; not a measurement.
{"formula": "Ca2AlVO6", "space_group": "P2_1/c", "property": "refractive index and optical absorption", "method": {"name": "r²SCAN by independent particles, moved to HSE06's gap, without excitons, local fields, phonons or spin–orbit coupling", "program": "dft", "known_error": "In our tests on 54 crystals with direct gaps over 1.2 eV, it missed the refractive index measured below the gap by 3% on average, while Abbe numbers were about a quarter too high, and absorption near the edge was often only half the measured."}, "notes": ["The onsets share the error of HSE06's gap. In our tests on 25 oxides of early transition metals to which it gave 2 to 4 eV, HSE06 missed the measured gap, mostly an edge of absorption, by 0.4 eV on average, and was usually too wide.", "Coordinates of k are in the reciprocal axes of the conventional cell.", "The remaining notes are on the crystal's structure and ground state.", "The gap in r²SCAN is typically 20 to 30% too narrow, by our tests."], "values": {"refractive_index_at_long_wavelengths": 2.33, "electronic_permittivity": 5.45, "refractive_index_at_589_nm": 2.52, "refractive_index_at_589_nm_by_polarisation": {"nearly perpendicular to the bc plane": 2.51, "along b": 2.52, "at 10° from c": 2.52}, "birefringence_at_long_wavelengths": 0.01, "birefringence_at_589_nm": 0.014, "abbe_number": 8.4, "onset_of_direct_absorption_at_1_per_μm_eV": 3.12, "onset_above_band_gap_eV": 0.13, "onset_of_direct_absorption_at_10_per_μm_eV": 3.38, "direct_absorption_at_589_nm_per_μm": 0, "efficiency_of_an_ideal_solar_cell_0.5_μm_thick_by_direct_absorption_percent": 3.3}, "structure": {"cell": {"a": 5.248, "b": 5.266, "c": 9.087, "beta": 125.24}, "sites": [["Ca", "4e", 0.2545, 0.0274, 0.7496], ["Al", "2a", 0, 0, 0], ["V", "2d", 0.5, 0, 0.5], ["O", "4e", 0.1936, 0.0086, 0.2516], ["O", "4e", 0.2515, 0.7184, 0.03], ["O", "4e", 0.3123, 0.2211, 0.0303]], "relaxed_in": "r²SCAN", "starting_structure": "a calculated one from the Alexandria database"}, "ground_state": {"method": "r²SCAN", "program": "dft", "energy_above_hull_meV_per_atom": 46, "magnetic_order": "none"}, "notes_on_the_results": {"notes": ["Every transition is moved up by 1.08 eV, which makes the least direct gap 3.03 eV, as in HSE06. The band gap in HSE06 is 2.99 eV, and without phonons nothing is absorbed between the two.", "The transition across r²SCAN's least direct gap, at the zone-boundary point k = (0.5, 0.5, −0.5), is forbidden or nearly so: its Kane energy 2|p|²/m is under 0.01 eV. The first transition at that point whose mean Kane energy is 1 eV or more lies 0.66 eV higher.", "The polarisations' onsets lie close together: their spread, from where one reaches 1 per μm to where all do, is 0.04 eV.", "Up to 10 eV, the mean ε₂, smoothed by 0.1 eV, has peaks of 14 at 3.8 eV and 4.9 at 7.0 eV.", "Sunlight (AM1.5G) offers 1.9 mA/cm² above the band gap of 2.99 eV, of which a film 500 nm thick on a mirror, with no reflection at its front, absorbs 1.4. With only the radiative loss of a perfect absorber with that gap, a film's efficiency would be 3.3%."]}, "run_times": {"this_property": ["HSE06 single point with band energies (20 atoms, 54 k-points, bands at 10 k-points): 28 s on 16 vCPUs (AMD EPYC).", "r²SCAN single point with independent-particle optics (20 atoms, 90 k-points, 45-point k-mesh for the optics, 152 bands, k·p interpolation between the k-points): 66 s on 4 vCPUs (AMD EPYC).", "r²SCAN single point with independent-particle optics (20 atoms, 90 k-points, 1 k-point for the optics, 57 empty bands): 24 s on 4 vCPUs (AMD EPYC).", "Together these used 13 vCPU-minutes."]}}